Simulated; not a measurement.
{"material": "amorphous Al₅₄La₃₁Si₁₅ oxide", "family": "amorphous high-κ oxides", "design": {"base": "Al", "second": "La", "second_percent": 31, "third": "Si", "third_percent": 15, "fourth": null, "fourth_percent": 0, "nitrogen": 0}, "nominal_atomic_percent": {"Al": 20.97, "La": 12.04, "O": 61.17, "Si": 5.83}, "method": "One cell of this glass, which learned potentials quenched from the melt and DFT then relaxed. One cell's values scatter about the glass's. Springs kept the hot anions from pairing. So fast a quench leaves more disorder than a real glass has, and the composition may really crystallise or unmix. VASP then calculated the cells in r²SCAN+rVV10 at one k-point, without spin. A learned potential proposes how the ions follow a strain or a field, and directions in which it slides are pinned. That can leave one cell's modulus a fifth too high. The moduli are Voigt's averages, an upper bound. Neighbours are counted within 1.32 times the cation's usual distance to its three nearest anions, and their means are over the cations. The mean bond length averages each kind of bond's median. The formation energy is from the elements' crystals and molecules, with no correction. The electrons' responses are plain r²SCAN's. The spectrum is of independent electrons on a finer mesh, with the empty bands raised by HSE06's shift. Tauc's line is fitted where α is 30,000 to 200,000 per cm, and no gap is given where it ends well below the cells' lowest transitions. The index is at 633 nm, from ε∞ in a finite field, with that spectrum's dispersion.", "check_against_measurements": {"summary": "Against measurements on dense films and bulk glasses of oxides and oxynitrides, this method's mean error, and its root-mean-square error in a change, were: density 1% low and 5% (45 cases); Young's modulus 18% low and 21% (29 cases); index 1% high and 3% (34 cases); dielectric constant κ 3% low and 37% (76 cases); Tauc gap 13% low and 23% (31 cases, and 1 with no value). Over amorphous materials of all sorts, they were 1% high and 2% for 50 bond lengths, and 1% high and 13% for 53 coordination numbers. No formation energy or thermal conductivity was compared.", "properties": {"density": {"bar": "met", "least_change_taken_as_resolved": "12%"}, "Young's modulus": {"bar": "missed, with an error in a change of 21% (23% among films), against a bar of 11% and 64% for predicting no change", "least_change_taken_as_resolved": "26%"}, "refractive index": {"bar": "missed, with an error in a change of 4.1% among films, against a bar of 3.5% and 19% for predicting no change", "least_change_taken_as_resolved": "7%"}, "dielectric constant κ": {"bar": "missed, with an error in a change of 37% (45% among films), against a bar of 15% and 90% for predicting no change", "least_change_taken_as_resolved": "57%"}, "Tauc gap": {"bar": "missed, with an error in a change of 23%, against a bar of 9% and 39% for predicting no change", "least_change_taken_as_resolved": "26%"}, "mean bond length": {"bar": "missed, with an error in a change of 2.7% among films, against a bar of 2% and 22% for predicting no change", "least_change_taken_as_resolved": "4%"}, "mean coordination number": {"bar": "missed, with an error in a change of 13% (15% among films), against a bar of 10% and 69% for predicting no change", "least_change_taken_as_resolved": "17%"}}}, "atoms_in_the_cell": {"Al": 20, "La": 12, "O": 60, "Si": 6}, "density_g_per_cm3": 4.181, "youngs_modulus_gpa": 84.291, "mean_coordination": 4.974, "mean_bond_length_angstrom": 2.059, "formation_energy_ev_per_atom": -3.364, "bulk_modulus_gpa": 66.685, "shear_modulus_gpa": 32.688, "failures": [], "structure_from_the_learned_potential": {"cubic_cell_side_angstrom": 10.981, "positions_angstrom": {"Al": [[4.525, 7.144, 2.654], [7.733, 0.476, 5.473], [6.073, 0.636, 10.846], [2.461, 3.117, 0.31], [10.676, 0.025, 7.035], [4.254, 4.824, 3.968], [9.819, 2.563, 5.437], [1.09, 9.639, 1.12], [5.823, 8.09, 9.313], [6.953, 5.853, 9.414], [1.436, 4.189, 7.021], [5.157, 10.084, 3.687], [10.31, 0.997, 2.732], [10.318, 10.829, 9.895], [1.229, 3.143, 4.165], [1.379, 7.252, 7.71], [9.625, 8.224, 8.266], [9.705, 8.363, 0.393], [4.256, 9.393, 0.842], [6.044, 0.124, 7.974]], "La": [[7.52, 6.214, 1.715], [2.847, 10.406, 9.051], [7.418, 5.373, 5.22], [8.246, 2.7, 8.25], [3.4, 6.048, 10.178], [10.625, 5.31, 10.022], [9.975, 8.281, 4.822], [1.458, 6.214, 2.608], [6.971, 1.954, 2.767], [4.063, 7.282, 6.154], [4.544, 2.612, 6.542], [1.981, 10.234, 4.187]], "O": [[1.371, 6.696, 9.371], [6.545, 10.968, 4.217], [4.378, 0.547, 7.865], [8.372, 8.486, 1.607], [8.38, 1.818, 4.515], [0.587, 10.887, 2.232], [0.988, 8.049, 3.981], [10.955, 1.775, 4.144], [1.02, 0.848, 7.926], [9.723, 7.579, 9.869], [5.046, 4.842, 5.565], [9.572, 2.335, 1.796], [2.634, 1.824, 4.414], [6.121, 9.255, 7.878], [0.187, 8.104, 1.236], [3.971, 3.668, 10.556], [6.36, 7.697, 5.647], [5.218, 8.781, 2.314], [5.906, 3.239, 8.742], [4.507, 10.903, 10.932], [4.326, 0.496, 2.914], [9.947, 9.992, 8.368], [8.727, 3.786, 6.239], [8.977, 10.797, 2.794], [9.52, 1.252, 6.664], [2.708, 9.358, 1.589], [8.575, 6.706, 3.847], [1.592, 4.648, 0.339], [2.821, 3.283, 7.486], [1.823, 1.982, 10.113], [9.289, 10.157, 0.172], [2.752, 2.353, 1.825], [4.827, 3.044, 3.482], [6.755, 1.172, 6.771], [4.061, 9.386, 4.837], [6.971, 0.456, 9.392], [3.547, 6.64, 4.002], [10.214, 1.58, 9.615], [5.634, 5.766, 2.981], [0.86, 10.18, 10.434], [6.933, 10.875, 1.221], [4.399, 8.467, 10.261], [2.519, 4.358, 3.824], [0.348, 3.577, 8.417], [3.501, 6.662, 1.34], [8.151, 7.655, 7.515], [10.977, 4.187, 3.136], [5.508, 6.532, 8.49], [8.139, 4.116, 3.007], [2.603, 8.514, 7.607], [6.198, 4.929, 10.766], [8.38, 4.951, 9.018], [7.068, 7.407, 10.327], [1.977, 5.855, 6.838], [9.559, 5.048, 1.122], [10.762, 7.603, 7.121], [6.153, 2.337, 0.318], [0.211, 10.146, 5.66], [0.46, 3.521, 5.741], [8.085, 9.781, 6.047]], "Si": [[8.301, 10.109, 1.525], [9.622, 3.902, 2.297], [0.697, 2.078, 8.98], [7.157, 8.604, 6.68], [3.623, 1.958, 3.107], [5.553, 3.493, 10.305]]}}, "structure_relaxed_by_dft": {"cubic_cell_side_angstrom": 10.983, "positions_angstrom": {"Al": [[4.52, 7.162, 2.672], [7.744, 0.486, 5.476], [6.084, 0.629, 10.844], [2.451, 3.116, 0.31], [10.67, 0.015, 7.031], [4.257, 4.82, 3.965], [9.821, 2.565, 5.434], [1.095, 9.642, 1.118], [5.811, 8.095, 9.312], [6.945, 5.854, 9.419], [1.424, 4.192, 7.02], [5.17, 10.094, 3.678], [10.309, 1.0, 2.729], [10.308, 10.83, 9.897], [1.23, 3.142, 4.159], [1.39, 7.255, 7.715], [9.626, 8.22, 8.273], [9.713, 8.357, 0.394], [4.261, 9.392, 0.841], [6.055, 0.119, 7.973]], "La": [[7.507, 6.222, 1.719], [2.848, 10.41, 9.061], [7.423, 5.366, 5.209], [8.26, 2.692, 8.259], [3.398, 6.051, 10.189], [10.628, 5.31, 10.02], [9.986, 8.274, 4.827], [1.46, 6.211, 2.606], [6.972, 1.942, 2.768], [4.072, 7.282, 6.158], [4.553, 2.637, 6.601], [1.981, 10.247, 4.176]], "O": [[1.378, 6.694, 9.373], [6.558, 10.967, 4.223], [4.385, 0.541, 7.876], [8.381, 8.481, 1.615], [8.385, 1.826, 4.512], [0.58, 10.884, 2.231], [0.989, 8.056, 3.957], [10.954, 1.784, 4.137], [1.01, 0.846, 7.917], [9.719, 7.569, 9.873], [5.052, 4.834, 5.568], [9.579, 2.338, 1.782], [2.629, 1.822, 4.405], [6.128, 9.252, 7.872], [0.202, 8.102, 1.226], [3.964, 3.667, 10.567], [6.367, 7.695, 5.646], [5.225, 8.79, 2.311], [5.907, 3.246, 8.759], [4.517, 10.898, 10.924], [4.349, 0.51, 2.908], [9.947, 9.988, 8.368], [8.724, 3.783, 6.246], [8.975, 10.804, 2.801], [9.515, 1.246, 6.655], [2.715, 9.376, 1.591], [8.604, 6.698, 3.852], [1.581, 4.65, 0.339], [2.79, 3.273, 7.51], [1.803, 1.994, 10.113], [9.29, 10.154, 0.178], [2.742, 2.346, 1.822], [4.832, 3.055, 3.467], [6.752, 1.176, 6.769], [4.064, 9.383, 4.814], [6.986, 0.456, 9.388], [3.542, 6.629, 4.009], [10.203, 1.579, 9.603], [5.635, 5.778, 2.989], [0.855, 10.187, 10.434], [6.937, 10.871, 1.218], [4.389, 8.464, 10.263], [2.521, 4.355, 3.822], [0.324, 3.58, 8.405], [3.509, 6.671, 1.349], [8.159, 7.644, 7.51], [10.979, 4.193, 3.131], [5.496, 6.532, 8.491], [8.131, 4.115, 2.995], [2.621, 8.508, 7.616], [6.184, 4.941, 10.779], [8.372, 4.934, 9.049], [7.055, 7.41, 10.331], [1.989, 5.852, 6.851], [9.56, 5.069, 1.121], [10.772, 7.602, 7.135], [6.154, 2.331, 0.322], [0.214, 10.149, 5.653], [0.454, 3.534, 5.733], [8.092, 9.789, 6.055]], "Si": [[8.305, 10.106, 1.532], [9.62, 3.909, 2.287], [0.691, 2.079, 8.968], [7.168, 8.604, 6.68], [3.626, 1.965, 3.102], [5.549, 3.498, 10.327]]}}, "run_times": ["melt and quench on the learned potential PET-MAD-S 1.6, 6 runs (98 to 103 atoms): 4,817 to 7,518 s each on 4 vCPUs (AMD EPYC, Intel Xeon).", "r²SCAN+rVV10 relaxation in VASP, 6 runs (98 to 103 atoms): 272 to 1,477 s each on 16 vCPUs (AMD EPYC, Intel Xeon).", "r²SCAN response to a field in VASP, 4 runs (98 to 103 atoms): 1,486 to 3,408 s each on 16 vCPUs (AMD EPYC, Intel Xeon).", "r²SCAN+rVV10 force constants in VASP, 4 runs (98 to 103 atoms): 542 to 1,294 s each on 16 vCPUs (AMD EPYC, Intel Xeon).", "r²SCAN+rVV10 elastic constants in VASP, 6 runs (98 to 103 atoms): 867 to 1,779 s each on 16 vCPUs (AMD EPYC, Intel Xeon).", "HSE06 levels in VASP, 4 runs (98 to 103 atoms): 210 to 296 s each on 16 vCPUs (AMD EPYC, Intel Xeon).", "r²SCAN optical spectrum in VASP, 4 runs (98 to 103 atoms): 618 to 1,117 s each on 16 vCPUs (AMD EPYC)."]}